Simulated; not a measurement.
{"formula": "KSmHP3O10", "space_group": "P-1", "property": "effective masses", "method": {"name": "r²SCAN without spin–orbit coupling or phonons, as the bare bands' conductivity masses, averaged over each edge's carriers at 300 K", "program": "Our DFT code and BoltzTraP2 26.3.1"}, "notes": ["A carrier's mass is the harmonic mean over directions.", "The distance to the next band is the least at one k-point, among the states within 0.1 eV of the edge.", "A density-of-states mass gives the effective density of states at 300 K, and can lie under the conductivity mass where a band isn't parabolic.", "Real 4f levels, which are left out, can lie within the gap, and then take the place of a band edge.", "Coordinates of k are in the reciprocal axes of the conventional cell.", "The remaining notes are on the crystal's structure and ground state.", "Sm is calculated as trivalent, with its 4f electrons held in the core, so their moment and levels are left out. Its PAW file is pslibrary's, regenerated with an added f projector that was set by agreement with VASP.", "Sm's empty 4f level may really lie below the conduction band, and narrow the gap.", "The gap in r²SCAN is usually too narrow, unless a real 4f level lies inside it."], "caution": "Some of these results are doubtful; see the notes after them.", "values": {"electron_mass_mₑ": 0.55, "electron_masses_by_direction_mₑ": {"at 11° from c": 0.51, "at 12° from b": 0.54, "at 11° from the normal to the bc plane": 0.61}, "electron_density_of_states_mass_mₑ": 0.54, "effective_density_of_conduction_states_at_300_K_per_cm3": 1e+19, "conduction_bottom_at": "Γ", "distance_to_the_next_conduction_band_eV": 0.51, "hole_mass_mₑ": 7.8, "hole_masses_by_direction_mₑ": {"at 9° from a": 4.4, "at 15° from the normal to the ab plane": 10, "at 9° from the normal to the ac plane": 16}, "hole_density_of_states_mass_mₑ": 6.1, "effective_density_of_valence_states_at_300_K_per_cm3": 3.8e+20, "valence_top_at": "zone-boundary point k = (0, 0, 0.5)", "distance_to_the_next_valence_band_eV": 0.09}, "structure": {"cell": {"a": 6.961, "b": 7.729, "c": 8.563, "alpha": 73.49, "beta": 73.52, "gamma": 82.51}, "sites": [["K", "2i", 0.2076, 0.2181, 0.038], ["Sm", "2i", 0.2253, 0.1292, 0.5117], ["H", "2i", 0.3137, 0.6974, 0.0792], ["P", "2i", 0.1467, 0.5385, 0.639], ["P", "2i", 0.3286, 0.7291, 0.8152], ["P", "2i", 0.3296, 0.8082, 0.3412], ["O", "2i", 0.0421, 0.3455, 0.3358], ["O", "2i", 0.1348, 0.9277, 0.3699], ["O", "2i", 0.1345, 0.3387, 0.6759], ["O", "2i", 0.1938, 0.891, 0.7622], ["O", "2i", 0.2571, 0.6415, 0.009], ["O", "2i", 0.278, 0.6024, 0.4489], ["O", "2i", 0.2831, 0.564, 0.7514], ["O", "2i", 0.4173, 0.8003, 0.1626], ["O", "2i", 0.4498, 0.2475, 0.2427], ["O", "2i", 0.4644, 0.869, 0.426]], "relaxed_in": "r²SCAN", "starting_structure": "a calculated one from the Materials Project"}, "ground_state": {"method": "r²SCAN", "program": "our DFT code", "energy_above_hull_meV_per_atom": 0, "magnetic_order_without_4f_moments": "none"}, "notes_on_the_results": {"on_the_method": {"known_error": "We have no test on bands as narrow as its holes', whose masses depend strongly on the functional, and whose real carriers often hop as small polarons."}}, "run_times": {"this_property": ["Our DFT code, r²SCAN single point with band energies, 5 runs (32 atoms, 24 k-points): from 21 s (bands at 74 k-points) to 35 s (bands at 320 k-points) on 16 vCPUs (AMD EPYC), summing to 2.4 min.", "BoltzTraP2, band interpolation and Boltzmann transport (32 atoms, 8 bands, 518 irreducible k-points): 9 s on 4 vCPUs (Intel Xeon).", "Together these used 40 vCPU-minutes."]}}